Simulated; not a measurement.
{"formula": "KBr", "space_group": "Fm-3m", "property": "an insulator's gap by GW with its levels iterated, and r²SCAN's screening held", "method": {"name": "evGW₀, starting from the crystal as relaxed in r²SCAN+rVV10", "program": "VASP 6.6.1; our DFT code", "as_run": ["evGW₀, by VASP on top of our DFT code's G₀W₀, on the structure that r²SCAN+rVV10 relaxed in our DFT code, without spin–orbit coupling or phonons. The levels in G are iterated, while the orbitals and the screening stay r²SCAN's."], "by_quantity": ["band gap, least direct gap: evGW₀"], "in_general": "The quasiparticle levels are put back into the Green's function until they reproduce themselves, while the orbitals and the screening stay r²SCAN's. That suits s and p semiconductors, and fails where r²SCAN's bands are poor. Spin–orbit coupling and phonons are left out. On nine simple solids it missed measured gaps, with phonons' effect removed, by 0.1 eV on average and 0.4 at worst. Our DFT code calculates the first step and VASP the further cycles. Our own scripts extrapolate the first step in plane waves and k-points, add the cycles' change, and interpolate onto denser bands."}, "notes": ["evGW₀, by VASP on top of our DFT code's G₀W₀, on the structure that r²SCAN+rVV10 relaxed in our DFT code, without spin–orbit coupling or phonons. The levels in G are iterated, while the orbitals and the screening stay r²SCAN's."], "values": {"band_gap_by_evGW₀_in_eV": 7.9, "least_direct_gap_by_evGW₀_in_eV": 7.9}, "structure": {"cell": {"a": 6.54}, "sites": [["K", "4a", 0, 0, 0], ["Br", "4b", 0.5, 0.5, 0.5]], "relaxed_in": "r²SCAN+rVV10", "starting_structure": "a measured one from the Crystallography Open Database"}, "notes_on_the_results": {"notes": ["Band gap by evGW₀: 7.90 eV, direct, at Γ.", "Between the two edge states r²SCAN gives a gap of 5.16 eV, one step of GW from it gives 7.56 and evGW₀ gives 7.90.", "One step keeps only the share Z of the correction, 0.82 at the top and 0.87 at the bottom, and iterating the levels restores part of the rest.", "Convergence: the first step is our DFT code's, extrapolated in its k-mesh and basis, with a remainder that is fitted to higher cutoffs in small cells. What the cycles add to it is VASP's, on 27 k-points with the screening cut off at 100 eV. The numerical error is about ±0.08 eV, its largest part from the first step's extrapolations."], "on_the_method": {"caveats": ["The numerical error is about ±0.08 eV, its largest part from the first step's extrapolations."], "uncertainty_of_the_calculation": {"band gap": "0.08 eV"}}}, "run_times": {"this_calculation": ["Our DFT code, G₀W₀@r²SCAN quasiparticle energies with their ground state, 6 runs (2 atoms): from 2 s (2×2×2 k-mesh, 167 bands, 100 eV screening cutoff) to 1.8 min (2×2×2 k-mesh, 1,283 bands, 400 eV screening cutoff) on 4 vCPUs (Intel Xeon), summing to 2.5 min.", "Our DFT code, r²SCAN+rVV10 single point with band energies (2 atoms, 5×5×5 k-mesh, bands at 7 k-points): 2 s on 4 vCPUs (Intel Xeon)."]}}